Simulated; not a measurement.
{"formula": "AgIn3Se5", "space_group": "P1", "property": "spin–orbit splittings at the band edges", "method": {"name": "r²SCAN with spin–orbit coupling", "program": "dft", "known_error": "In our tests on 11 semiconductors with no atom heavier than tellurium, r²SCAN's split-off energies were typically 5% under the measured ones (in Carrier and Wei, arXiv:cond-mat/0403409), while its gaps are usually too narrow, and its spin splittings have had only one test against measurement (Sakano et al., arXiv:1205.3005)."}, "notes": ["The bands, and so the gap, were made self-consistent with spin–orbit coupling, with no atom moved.", "Coordinates of k are in the reciprocal axes of the conventional cell.", "The remaining notes are on the crystal's structure and ground state.", "r²SCAN+rVV10 puts Cu's and Ag's filled d levels too high, so such a compound's gap is typically 0.6 to 1.1 eV too narrow, and can close."], "values": {"r²SCAN_gap_without_the_coupling_eV": 0.91, "r²SCAN_gap_with_the_coupling_eV": 0.86, "valence_top_at": "near k = (0.01, 0.01, 0.04)", "conduction_bottom_at": "Γ", "valence_split_off_energy_eV": 0.26, "valence_spin_splitting_meV": 12, "valence_spin_splitting_coefficient_α_eV_Å": 0.21, "conduction_spin_splitting_meV": 0, "conduction_spin_splitting_coefficient_α_eV_Å": 0.09}, "structure": {"cell": {"a": 5.833, "b": 7.163, "c": 7.208, "alpha": 80.8, "beta": 66.04, "gamma": 66.03}, "sites": [["Ag", "1a", 0, 0, 0], ["In", "1a", 0.3984, 0.7922, 0.3633], ["In", "1a", 0.5587, 0.1981, 0.5701], ["In", "1a", 0.7773, 0.5779, 0.789], ["Se", "1a", 0.1489, 0.3124, 0.9047], ["Se", "1a", 0.324, 0.6545, 0.0926], ["Se", "1a", 0.4916, 0.1216, 0.2652], ["Se", "1a", 0.7741, 0.4806, 0.4541], ["Se", "1a", 0.9285, 0.8963, 0.6819]], "relaxed_in": "r²SCAN+rVV10", "starting_structure": "a guess, made by putting other elements into another crystal's structure, and relaxing or resizing it with learned potentials"}, "ground_state": {"method": "r²SCAN+rVV10", "program": "dft", "energy_above_hull_meV_per_atom": 1, "magnetic_order": "none"}, "notes_on_the_results": {"notes": ["Without the coupling, the valence edge at Γ has three levels within 282 meV. With it, the second pair of levels there lies 105 meV lower than the first, and the third 405 meV lower. That fits one threefold level which the crystal field has split, with a split-off energy of 263 meV, though the levels' orbitals weren't examined.", "Without the coupling, the conduction edge isn't a threefold level that lies clear of the other bands, so it gets no split-off energy.", "Spins at the valence edge: the band's two branches lie 12 meV apart. The edge lies 0.037 Å⁻¹ from Γ, where time reversal makes them meet, and 2.3 meV higher than the band there. Near Γ they part by 2αk, with a linear coefficient α of 0.21 eV Å roughly along [0 1 1] and 0.06 across it. The spins keep mostly to one axis, roughly along [1 0 −3]. Their component along it makes up 97% of their squared length, with each direction of k weighted by its splitting squared. But the spin–orbit field that splits the branches keeps less to one axis than the spins do, since they follow it more fully along some axes than along others. The field's share, which is the largest α² over the sum of α² along α's three principal axes, is 89%, and counts as the overall share. Rashba's pattern makes up 25% of the spins' squared length, with the same weights.", "Spins at the conduction edge: the band's two branches lie within 1 meV of each other. Near Γ they part by 2αk, with a linear coefficient α of 0.09 eV Å roughly along [3 2 −2], under 0.05 roughly along [3 −2 0], and next to nothing at right angles to both. The spins mix Rashba's pattern with Dresselhaus's. Their component along any one axis makes up at most 82% of their squared length, with each direction of k weighted by its splitting squared. Rashba's pattern makes up 55% of the spins' squared length, with the same weights."]}, "run_times": {"this_property": ["r²SCAN single point (9 atoms, 48 k-points): 26 s on 4 vCPUs (AMD EPYC).", "r²SCAN single point (9 atoms, 210 k-points): 21 s on 16 vCPUs (AMD EPYC).", "r²SCAN single point with band energies (9 atoms, 120 k-points, bands at 301 k-points): 38 s on 16 vCPUs (AMD EPYC).", "r²SCAN single point with band energies (9 atoms, 120 k-points, bands at 7 k-points): 48 s on 4 vCPUs (AMD EPYC).", "r²SCAN+SOC single point with band energies (9 atoms, 80 k-points, with a search for the band edges over many further k-points): 73 s on 16 vCPUs (AMD EPYC).", "Together these used 40 vCPU-minutes."]}}